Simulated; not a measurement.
{"formula": "YRhGe2", "space_group": "R-3m", "property": "optical response and colour of a metal", "method": {"name": "r²SCAN", "program": "dft", "known_error": "In our tests on 21 metals, its reflectance near 633 nm missed the measured one by 4 percentage points in the median, but by 19 to 28 in copper, TiN and AuAl₂, and in an earlier test by 38 in VN."}, "notes": ["The spectrum is that of independent particles, without local fields or spin–orbit coupling. The free electrons' damping isn't calculated, but taken as 0.1 eV. The transitions between bands are smeared by 0.1 eV, and their lifetimes, which would smooth peaks and dips, are left out.", "A reflectance is a flat surface's at normal incidence, and the colour is that of its mirror reflection in daylight. They and ε are means over polarisations. The film is free-standing and has that mean ε, and the sunlight is AM1.5G. The sphere is far smaller than the wavelength, and a value for a range is a mean over photon energy. The dip is the lowest clear local minimum from 390 to 750 nm, and its place is only rough.", "The lowest plasmon is taken as the first energy at which ε₁ rises through zero with an ε₂ under 2, or under 5 if that zero is sharp. The strongest peak of energy loss can lie far higher. Over 8 eV ε₁ often grazes zero, so the plasmon can be many eV wide, and another zero could have counted. Its energy hasn't been tested against measurement."], "caution": "The crystal's structure or ground state is in some doubt; see the notes after the results.", "values": {"unscreened_plasma_energy_of_free_electrons_eV": 4.6, "least_unscreened_plasma_energy_over_polarisations_eV": 4.06, "polarisation_of_plasmon_and_onset": "across c", "lowest_plasmon_eV": 17.66, "interband_onset_eV": null, "reflectance_percent": {"450 nm": 42, "550 nm": 39, "633 nm": 48, "650 nm": 50}, "permittivity_at_633_nm": {"ε1": -1.7, "ε2": 12}, "dip_in_reflectance": {"wavelength_nm": 420, "reflectance_percent": 36}, "interband_ε2": {"0.5 eV": 34, "0.75 eV": 28, "1 eV": 29, "1.25 eV": 23, "1.5 eV": 19, "2 eV": 12, "3 eV": 9.7, "5 eV": 11}, "plasmonic_quality_−ε1/ε2_at_633_nm": 0.14, "colour_CIELAB": {"L*": 70, "a*": 8, "b*": 1, "C*": 8}, "sunlight_absorbed_by_an_opaque_piece_percent": 47, "daylight_through_a_10_nm_film_percent": 39, "width_of_hyperbolic_range_eV": 0.0, "absorption_of_a_small_sphere_in_water_um2_per_um3": {"400 to 700 nm": 18, "700 to 1350 nm": 7.0}, "mean_interband_ε2_from_800_to_2500_nm": 26}, "structure": {"cell": {"a": 4.152, "c": 14.939}, "sites": [["Y", "3a", 0, 0, 0], ["Rh", "3b", 0, 0, 0.5], ["Ge", "6c", 0, 0, 0.2199]], "relaxed_in": "r²SCAN", "starting_structure": "a calculated one from the Alexandria database"}, "ground_state": {"method": "r²SCAN", "program": "dft", "energy_above_hull_meV_per_atom": 76, "magnetic_order": "none"}, "notes_on_the_results": {"notes": ["The free electrons' plasma energy is 4.60 eV (4.8 across c and 4.1 along c). The plasmon is given for light polarised across c, where the crystal conducts best. That polarisation's ε₁ first rises through zero at 2.19 eV, but with an ε₂ of 11 that is too damped to count as a plasmon. The lowest zero that is sharp, or has little loss, is the plasmon at 17.66 eV.", "Up to 8 eV, the mean ε₂ of the transitions between bands has a local peak of 11 at 6.3 eV. For light polarised across c, the ε₂ of the transitions between bands is already over 1 at 0.3 eV, the lowest energy that is looked at, so no onset is given. A clear window, in which it stays under 1 just above the plasmon, is looked for only where the plasmon lies under 5 eV.", "At 633 nm, by axis, ε is −2.8 + 13i across c and 0.51 + 11i along c. Depending on the polarisation, it reflects 52% across c and 42% along c, a contrast of 9 points by the unrounded values.", "Between 0.5 and 5 eV, a small sphere of it in water absorbs with its most prominent peak at 2.20 eV, where its cross-section for each volume is 20 μm² per μm³ and ε is 0.18 + 10i for the polarisation that absorbs most. By 5 eV that cross-section has risen further, to 43. The sphere's plasmon needs ε₁ near −3.5 and a small ε₂.", "From 5.37 eV to 5.74 eV, ε₁ is negative for one polarisation and positive for another, and that is the widest of several such stretches. But to count as hyperbolic it has to be larger in size than ε₂ in both, and no such range is 0.05 eV wide. Within that stretch it comes nearest at 5.66 eV, where ε is −0.57 + 8.9i across c and 0.49 + 7.9i along c.", "The remaining notes are on the crystal's structure and ground state.", "The crystal lies 76 meV per atom above another structure of this formula, one built by analogy with a form of YIrGe₂, in space group Immm."]}, "run_times": {"this_property": ["r²SCAN single point with independent-particle optics (4 atoms, 972 k-points, 62 bands, k·p interpolation between the k-points): 40 s on 4 vCPUs (Intel Xeon)."]}}